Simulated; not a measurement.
{"formula": "ScTi2ZnN", "space_group": "P4/mmm", "property": "magnetic ground state among collinear orders", "method": {"name": "r²SCAN", "program": "dft", "known_error": "On metals with no moment on V to Ni or in an f shell in our tests, it told rightly whether a magnet has a net moment or is an antiferromagnet in 4 of 7, gave moments to 7 of 18 that have no magnetic order, and made weak magnets' moments several times too large. Its competing phases and elements may have used any of our builds. Put on one zero, their energies agreed within 0.13 meV per atom in nine of ten, but about one magnetic run in fifty ended in another state."}, "notes": ["The moments are spins alone, and a site's is that within a sphere whose radius is about 0.4 of its atom's shortest bond."], "caution": "Some of these results are doubtful; see the notes after them.", "values": {"magnetic_order": "antiferromagnetic", "kind_of_order_is_decided_in_this_method": true, "net_moment_μB_per_formula_unit": 0.0, "site_moments_μB": {"Ti": [0.22, -0.22]}, "list_of_orders": [{"order": "the ground state's order (spins opposed in none of the Ti–Ti pairs at 2.91 Å, none of the bridged Ti–Ti pairs at 4.11 Å and all of the Ti–Ti pairs at 4.32 Å)", "energy_meV_per_magnetic_atom": -4.8}, {"order": "spins opposed in half of the Ti–Ti pairs at 2.91 Å, all of the bridged Ti–Ti pairs at 4.11 Å and all of the Ti–Ti pairs at 4.32 Å", "energy_meV_per_magnetic_atom": -2.0}, {"order": "spins opposed in all of the Ti–Ti pairs at 2.91 Å, none of the bridged Ti–Ti pairs at 4.11 Å and all of the Ti–Ti pairs at 4.32 Å", "energy_meV_per_magnetic_atom": -1.5}, {"order": "no moments", "energy_meV_per_magnetic_atom": 0}]}, "structure": {"cell": {"a": 4.11, "c": 4.338}, "sites": [["Sc", "1a", 0, 0, 0], ["Ti", "2e", 0, 0.5, 0.5], ["Zn", "1c", 0.5, 0.5, 0], ["N", "1b", 0, 0, 0.5]], "relaxed_in": "r²SCAN", "starting_structure": "a calculated one from the Alexandria database"}, "ground_state": {"method": "r²SCAN", "program": "dft", "energy_above_hull_meV_per_atom": 45}, "notes_on_the_results": {"notes": ["By their coarse meshes of k-points, the list's energies can be several meV off.", "Spins are parallel out to 4.11 Å, and opposed in all of the Ti–Ti pairs at 4.34 Å and in all at 5.22 Å. The spins form alternating (001) layers, 4.3 Å apart. The pairs that N bridges at over 140° are Ti–N–Ti at 4.11 Å (180°), all parallel. Only some starts reach its moments, and DFT often gives such a metal moments that the real one lacks, so this one's may not be real.", "This is the lowest state found from eight collinear starts. The list's distances and energies, per Ti, are from rougher runs with fewer k-points, on the structure relaxed from parallel spins. With the two compared states relaxed and with the full k-points, this state lies 4.2 meV per Ti below the state without moments."]}}